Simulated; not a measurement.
{"formula": "SrCaNi(PO4)2", "space_group": "P-1", "property": "refractive index and optical absorption", "method": {"name": "r²SCAN+U by independent particles, moved to HSE06's gap, without excitons, local fields, phonons or spin–orbit coupling", "program": "dft", "known_error": "We have no test on magnets, and in our tests on 54 other crystals with direct gaps over 1.2 eV, it missed the refractive index measured below the gap by 3% on average."}, "notes": ["In a magnet one shift for all transitions is crude, and those within an ion's own shell, which colour many such crystals, are missing.", "The onsets share the error of HSE06's gap. In our tests on 44 magnetic insulators of 3d metals, HSE06 missed the measured gap, mostly an edge of absorption, by 0.7 eV on average, and was usually too wide.", "The remaining notes are on the crystal's structure and ground state.", "In our tests on oxides of divalent Mn or Ni, the gap in r²SCAN with a U was mostly too narrow, by up to 1.8 eV.", "r²SCAN+U can choose the wrong magnetic order, or give one to a crystal that really has none."], "values": {"refractive_index_at_long_wavelengths": 1.68, "electronic_permittivity": 2.82, "refractive_index_at_589_nm": 1.7, "refractive_index_at_589_nm_by_polarisation": {"at 9° from b": 1.68, "at 17° from c": 1.7, "at 28° from a": 1.71}, "birefringence_at_long_wavelengths": 0.029, "birefringence_at_589_nm": 0.032, "abbe_number": 64, "onset_of_direct_absorption_at_1_per_μm_eV": 5.21, "onset_above_band_gap_eV": 0.24, "onset_of_direct_absorption_at_10_per_μm_eV": 6.07, "direct_absorption_at_589_nm_per_μm": 0, "efficiency_of_an_ideal_solar_cell_0.5_μm_thick_by_direct_absorption_percent": 0.0}, "structure": {"cell": {"a": 5.627, "b": 6.855, "c": 9.312, "alpha": 109.12, "beta": 101.34, "gamma": 98.41}, "sites": [["Sr", "2i", 0.23, 0.1931, 0.4343], ["Ca", "2i", 0.5139, 0.4238, 0.164], ["Ni", "2i", 0.1425, 0.852, 0.0585], ["P", "2i", 0.1134, 0.5827, 0.2746], ["P", "2i", 0.3434, 0.0339, 0.7998], ["O", "2i", 0.0838, 0.4095, 0.1109], ["O", "2i", 0.1094, 0.4578, 0.6596], ["O", "2i", 0.1335, 0.9666, 0.8737], ["O", "2i", 0.1452, 0.7997, 0.2578], ["O", "2i", 0.2353, 0.0048, 0.6301], ["O", "2i", 0.3541, 0.5664, 0.3797], ["O", "2i", 0.4557, 0.0999, 0.1906], ["O", "2i", 0.4887, 0.2646, 0.905]], "relaxed_in": "r²SCAN+U (U = 2.4 eV on Ni)", "starting_structure": "a calculated one from the Materials Project"}, "ground_state": {"method": "r²SCAN+U", "program": "dft", "energy_above_hull_meV_per_atom": 22, "magnetic_order": "antiferromagnetic"}, "notes_on_the_results": {"notes": ["Every transition is moved up by 1.26 eV, which makes the least direct gap 4.98 eV, as in HSE06. That is also its band gap, to within 0.02 eV.", "The transition across r²SCAN+U's least direct gap is forbidden or nearly so: its Kane energy 2|p|²/m is under 0.01 eV. No transition at that point up to 3.0 eV higher has a mean Kane energy of 1 eV.", "Some polarisation reaches 1 per μm at 5.09 eV, and each has done so by 5.39 eV. But they don't all reach it at once until 5.70 eV.", "Up to 12 eV, the mean ε₂, smoothed, has a peak of 0.55 at 6.1 eV."]}, "run_times": {"this_property": ["HSE06 single point with band energies (52 atoms, 12 k-points, bands at 7 k-points, spin-polarised): 2.3 min on 32 vCPUs (AMD EPYC).", "r²SCAN+U single point with independent-particle optics, 2 runs (52 atoms, 80 k-points, spin-polarised): 3.5 min (1 k-point for the optics, 145 empty bands) and 69 min (204 empty bands) on 16 vCPUs (AMD EPYC).", "Together these used 20 vCPU-hours."]}}